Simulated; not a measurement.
{"formula": "LaMgN3", "space_group": "P-1", "property": "orbital make-up of the electronic states", "method": {"name": "r²SCAN, with Löwdin's projections of the states", "program": "our DFT code", "known_error": "In our tests on 61 crystals, our DFT code and VASP agreed within 0.05 eV on a centre and 1 point on a share nine times in ten, but another choice of orbitals often changes a share by 10 to 60% of itself, and typically moves a centre by 0.1 eV, or by 0.3 for an early metal's d and 0.7 for a metal's p."}, "notes": ["Our DFT code projects the states on free atoms' orbitals, made orthogonal by Löwdin's method, and our own script averages over energy, so counts and shares are approximate.", "A shell's centre is the mean energy of the middle 80% of its filled states, over all its element's atoms, and its marks are the means around their 10% and 90% points. Its count includes its share of the bonds, so a formally empty shell has one too.", "What a shell has below the lowest energy that is counted, as in the 2s bands of N, O and F, is left out, so its count can be short.", "Energies are from the Fermi level, and states are counted down to −12 eV. A shell may have gaps between its marks, so its centre is a mean and needn't be a level. Weight in a distant band can pull a mark far out, and the centre too.", "Densities of states are of both spins, and are converged to about 5%, except beside narrow peaks and in dips. Those at the Fermi level are averaged over about 0.1 eV, so beside a steep edge they take in its tail.", "The rest of the states lies in shells that aren't named, such as most elements' outer s, or in no orbital, as between the atoms. Most metals' empty p shells aren't projected on, so their neighbours' counts and shares take in part of that weight.", "The d shell of La is wide enough to take in part of the neighbours' states, so its weight in the filled states and at the Fermi level can be too high.", "The f shell of La is empty in the free atom, so its count is mixed in from other states, and its weight in the filled states and at the Fermi level depends much on the projection."], "structure": {"cell": {"a": 3.646, "b": 5.653, "c": 6.787, "alpha": 80.2, "beta": 81.98, "gamma": 89.41}, "sites": [["La", "2i", 0.1725, 0.0414, 0.2329], ["Mg", "2i", 0.292, 0.4468, 0.8397], ["N", "2i", 0.2368, 0.727, 0.0287], ["N", "2i", 0.3575, 0.2252, 0.568], ["N", "2i", 0.3785, 0.7448, 0.568]], "relaxed_in": "r²SCAN", "starting_structure": "a calculated one from the Alexandria database"}, "values": {"filled_shells": {"La 5d": {"electrons_per_atom": 1.6, "centre_eV": -3.41, "lower_mark_eV": -8.3, "upper_mark_eV": -0.8}, "La 4f": {"electrons_per_atom": 0.3, "centre_eV": -2.18, "lower_mark_eV": -6.9, "upper_mark_eV": -0.3}, "N 2p": {"electrons_per_atom": 3.8, "centre_eV": -4.48, "lower_mark_eV": -8.1, "upper_mark_eV": -1.1}}, "states_at_the_fermi_level_per_eV_per_atom": 0.19, "mean_states_per_eV_per_atom_in_ranges_from_the_fermi_level": {"−1.5 to 0 eV": 0.27, "−0.3 to 0 eV": 0.28, "0 to 0.3 eV": 0.18, "0 to 1.5 eV": 0.21}, "shares_at_the_fermi_level_percent": {"N 2p": 75, "La 5d": 12, "La 4f": 8, "the rest": 5}, "states_at_the_fermi_level_per_eV_per_atom_of_its_element": {"La 5d": 0.12, "La 4f": 0.078, "N 2p": 0.24}}, "ground_state": {"method": "r²SCAN", "program": "our DFT code", "energy_above_hull_meV_per_atom": 107, "magnetic_order": "none"}, "notes_on_the_results": {"notes": ["Within 1.5 eV of the Fermi level the density of states, per eV and atom and averaged over about 0.1 eV, is highest (0.34) at −0.90 eV. It stays above half of that from −1.33 to +1.18 eV. Within 1.5 eV of the Fermi level it is lowest (0.11) at +1.40 eV."]}, "run_times": {"this_property": ["Our DFT code, r²SCAN single point with density of states (10 atoms, 420 k-points, 2,160-point k-mesh for the density of states): 49 s on 16 vCPUs (AMD EPYC)."]}}